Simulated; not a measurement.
{"formula": "C12H18N4Se2", "space_group": "C2/c", "property": "Bader charges", "method": {"name": "r²SCAN+rVV10, with Bader's analysis of the density", "program": "our DFT code", "known_error": "In our tests on over 100 crystals, our DFT code's and VASP's mean charges of an element differed by 0.01 e in the median, and by about 0.3 e at most, in perchlorates, where our DFT code's match a calculation with all the electrons."}, "notes": ["Sites are numbered by element in the order of the structure's list, and are given only where an element's atoms differ by 0.05 e or more.", "A Bader charge is not an oxidation state: in a salt it's usually smaller, and in an alloy it also counts how the atoms share the space.", "Our own script averages the atoms' charges, and gives any maximum of the density on a bond between two like atoms of a non-metal or metalloid to those atoms.", "The remaining notes are on the crystal's structure and ground state.", "In a crystal of molecules, the gap in r²SCAN+rVV10 was typically 35 to 45% narrower than by G₀W₀ in our tests."], "structure": {"cell": {"a": 11.343, "b": 8.747, "c": 14.084, "beta": 106.63}, "sites": [["C", "8f", 0.0406, 0.131, 0.1206], ["C", "8f", 0.0499, 0.4309, 0.6374], ["C", "8f", 0.0616, 0.4914, 0.5392], ["C", "8f", 0.078, 0.1491, 0.6306], ["C", "8f", 0.1129, 0.2286, 0.8768], ["C", "8f", 0.115, 0.0737, 0.8812], ["H", "8f", 0.0161, 0.4989, 0.8374], ["H", "8f", 0.0421, 0.2011, 0.4024], ["H", "8f", 0.0936, 0.1414, 0.0674], ["H", "8f", 0.0986, 0.1671, 0.1934], ["H", "8f", 0.1082, 0.3978, 0.0537], ["H", "8f", 0.1227, 0.4159, 0.5128], ["H", "8f", 0.1385, 0.4349, 0.6943], ["H", "8f", 0.1831, 0.3118, 0.8766], ["H", "8f", 0.1873, -0.0085, 0.8864], ["N", "8f", 0.0024, 0.0265, 0.623], ["N", "8f", 0.0062, 0.2736, 0.6302], ["Se", "8f", 0.2431, 0.145, 0.6405]], "relaxed_in": "r²SCAN+rVV10", "starting_structure": "a measured one from the Crystallography Open Database"}, "values": {"mean_charges_e": {"C": 0.37, "H": 0.07, "N": -1.32, "Se": -0.23}, "charges_of_unlike_sites_e": {"C1": 0.32, "C2": 0.35, "C3": 0.01, "C4": 0.82, "C5": 0.37, "C6": 0.38, "H1": 0.04, "H2": 0.06, "H3": 0.06, "H4": 0.07, "H5": 0.01, "H6": 0.03, "H7": 0.08, "H8": 0.14, "H9": 0.14}, "mean_basin_volumes_Å3": {"C": 9.0, "H": 6.1, "N": 10.5, "Se": 37.2}}, "ground_state": {"method": "r²SCAN+rVV10", "program": "our DFT code", "energy_above_hull_meV_per_atom": 154, "magnetic_order": "none"}, "notes_on_the_results": {"notes": ["The remaining notes are on the crystal's structure and ground state.", "Its volume ends 7% smaller than in the measured structure from which it began. The calculation leaves out thermal and zero-point expansion."]}, "run_times": {"this_property": ["Our DFT code, r²SCAN+rVV10 single point with Bader charges (72 atoms, 72 k-points): 64 s on 16 vCPUs (Intel Xeon)."]}}